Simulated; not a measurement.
{"formula": "Na2BiS3", "space_group": "P-1", "property": "relaxed structure and formation energy", "method": {"name": "r²SCAN", "program": "dft", "known_error": "On compounds other than oxides and halides in our tests, it missed measured formation enthalpies by 0.06 eV per atom and volumes by 1.6% on average. Its competing phases and elements may have used any of our builds. Put on one zero, their energies agreed within 0.13 meV per atom in nine of ten, but about one magnetic run in fifty ended in another state."}, "notes": ["A learned potential took the relaxation's first steps, and DFT finished it. No distortion of lower symmetry was looked for, except any that an order of spins or orbitals brings, so the crystal may be unstable against one.", "The values with spin–orbit coupling rest on a further run, with no atom moved. All the others leave it out. In our tests on four compounds of Pb, formation energies lay 0.12 eV per atom below measured enthalpies on average without the coupling, and 0.03 below with it.", "The hull is built from a list of measured and predicted phases of these elements, in the same method. Most of those were relaxed by a learned potential and then loosely by DFT, which in a few left the potential's cell as it was.", "Without spin–orbit coupling, which lowers free atoms of Tl, Pb, Bi and Po, the cohesive energy is too high.", "A label such as Na1 counts that element's sites, in the structure's order.", "The formation energy is relative to bcc Na, rhombohedral Bi and orthorhombic S₈.", "Our list of phases has no other structure of this formula, so none was compared.", "Without spin–orbit coupling, the gap in r²SCAN of a compound of Pb, Bi or Po can be far wider than the real one, as it is in PbTe and Bi₂Te₃.", "With spin–orbit coupling a gap in r²SCAN is usually too narrow, so it needn't be nearer the real one than the gap without."], "structure": {"cell": {"a": 5.825, "b": 6.735, "c": 8.152, "alpha": 105.58, "beta": 97.51, "gamma": 105}, "sites": [["Na", "2i", 0.1127, 0.3055, 0.0831], ["Na", "2i", 0.1356, 0.3111, 0.5909], ["Bi", "2i", 0.4917, 0.9863, 0.2586], ["S", "2i", 0.0658, 0.9763, 0.7491], ["S", "2i", 0.3781, 0.7025, 0.4186], ["S", "2i", 0.4, 0.5927, 0.9541]], "relaxed_in": "r²SCAN", "before_relaxation": {"source": "a calculated one from the Alexandria database", "space_group": "P-1", "cell": {"a": 5.761, "b": 6.765, "c": 8.396, "alpha": 106.85, "beta": 96.05, "gamma": 104.27}, "sites": [["Na", "2i", 0.1055, 0.301, 0.0787], ["Na", "2i", 0.1274, 0.3058, 0.5916], ["Bi", "2i", 0.4906, 0.986, 0.2639], ["S", "2i", 0.0516, 0.9756, 0.7482], ["S", "2i", 0.3813, 0.7009, 0.4164], ["S", "2i", 0.4024, 0.5971, 0.9602]]}}, "values": {"formation_energy_eV_per_atom": -0.858, "energy_above_hull_meV_per_atom": 63, "cohesive_energy_eV_per_atom": 3.07, "band_gap_eV": 1.67, "gap_is_direct": true, "least_direct_gap_eV": 1.67, "density_g_per_cm3": 4.01, "volume_Å3_per_atom": 24.22, "magnetic_order": "none", "formation_energy_with_spin_orbit_eV_per_atom": -0.813, "band_gap_with_spin_orbit_eV": 1.42, "least_direct_gap_with_spin_orbit_eV": 1.42, "dimensions_of_bonding": 3, "is_polar": false, "nearest_neighbours_Å": {"S–S": 2.12, "Bi–S": 2.53, "Na–S": 2.7}, "neighbours": {"Na1": "6 S at 2.70 to 3.23 Å", "Na2": "6 S (5 at 2.81 to 3.00 and 1 at 3.39 Å) [NaS₆ octahedron, uneven bonds, angles 75 to 106°]", "Bi": "5 S at 2.53 to 3.32 Å [1 more S at 3.67 Å]", "S1": "2 Bi at 2.53 and 3.32 Å and 4 Na at 2.70 to 2.94 Å", "S2": "2 Bi at 2.59 and 2.75 Å and 4 Na at 2.87 to 3.39 Å", "S3": "1 S at 2.12 Å, 4 Na at 2.74 to 3.23 Å and 1 Bi at 2.98 Å"}, "shortest_distances_of_other_pairs_Å": {"Na–Bi": 3.62, "Na–Na": 3.69, "Bi–Bi": 3.88}, "lowest_mixture_of_other_formulas": [{"formula": "NaBiS2", "space_group": "R-3m", "share_of_atoms": 0.667, "formation_energy_eV_per_atom": -0.878, "structure_is_from": "the Materials Project"}, {"formula": "Na2S2", "space_group": "P6_3/mmc", "share_of_atoms": 0.333, "formation_energy_eV_per_atom": -1.007, "structure_is_from": "the Materials Project"}], "energy_above_that_mixture_meV_per_atom": 63}, "notes_on_the_results": {"notes": ["Through its 6 S, Na1 shares edges with 7 Na and 3 Bi, and corners with 4 Na (Na–S–Na 149 to 164°) and 3 Bi. Through its 6 S, Na2 shares edges with 7 Na and 4 Bi, and corners with 4 Na (Na–S–Na 160 to 176°) and 3 Bi. Through its 5 S, Bi shares edges with 7 Na and 1 Bi, and corners with 6 Na and 2 Bi (Bi–S–Bi 169°).", "No moments survive from a start with parallel spins.", "The band gap is direct, at the zone-boundary point k = (0.5, −0.5, 0.5). Here k is in the reciprocal axes of the conventional cell."]}, "run_times": {"relaxation_and_ground_state": ["The learned potential PET-MAD, first guess at the structure, which DFT may not use (12 atoms): 9 s on 4 vCPUs (AMD EPYC).", "r²SCAN single point, 2 runs (12 atoms): 5 s (30 k-points) and 8 s (36 k-points, spin-polarised) on 4 vCPUs (AMD EPYC).", "r²SCAN single point (12 atoms, 140 k-points): 5 s on 16 vCPUs (AMD EPYC).", "r²SCAN relaxation (12 atoms, 36 k-points, 9 steps): 7 s on 16 vCPUs (AMD EPYC).", "r²SCAN single point with band energies, 2 runs (12 atoms, 36 k-points): 5 s (bands at 60 k-points) and 6 s (bands at 156 k-points) on 16 vCPUs (AMD EPYC).", "r²SCAN single point with band energies (12 atoms, 36 k-points, bands at 15 k-points): 8 s on 4 vCPUs (AMD EPYC).", "r²SCAN+SOC single point with band energies, 2 runs (12 atoms, 30 k-points): 5 s (bands at 14 k-points) and 6 s (with a search for the band edges over many further k-points) on 16 vCPUs (AMD EPYC).", "Together these used 11 vCPU-minutes."]}}